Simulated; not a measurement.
{"formula": "GdFe3(BO3)4", "space_group": "R32", "property": "relaxed structure and ground state", "method": {"name": "r²SCAN", "program": "VASP 6.6.1", "in_general": "The crystal is relaxed with density functional theory in VASP, a plane-wave PAW code, using r²SCAN, a meta-GGA functional, with spin. DFT starts from a learned potential's guess (PET-MAD or PET-OMat) where that lies near the starting structure, and from the starting structure too where the guess goes far. A few collinear magnetic orders are tried wherever a moment survives, and the relaxation keeps the starting symmetry unless such an order lowers it. All this is at 0 K, for perfectly ordered crystals, without zero-point energy, spin–orbit coupling, a Hubbard U or long-range dispersion forces. VASP gives the energies, forces and stresses, and our own optimiser moves the atoms and the cell, with the stress corrected for the finite cutoff."}, "values": {"volume_Å3_per_atom": 10.01, "density_g_per_cm3": 4.64, "formation_energy_eV_per_atom": -2.405, "cohesive_energy_eV_per_atom": 6.22, "band_gap_eV": 1.93, "least_direct_gap_eV": 1.96, "magnetic_order": "antiferromagnetic", "net_spin_moment_μB_per_formula_unit": 0.0, "largest_atomic_spin_moment_μB": 6.9}, "structure": {"cell": {"a": 9.565, "c": 7.582}, "sites": [["Gd", "3a", 0, 0, 0], ["Fe", "9d", 0.549, 0, 0], ["B", "3b", 0, 0, 0.5], ["B", "9e", 0.4487, 0, 0.5], ["O", "9e", 0.5922, 0, 0.5], ["O", "9e", 0.8561, 0, 0.5], ["O", "18f", 0.0241, 0.2116, 0.1828]], "relaxed_in": "r²SCAN", "starting_structure": "a measured one from the Crystallography Open Database", "before_relaxation": {"space_group": "R32", "cell": {"a": 9.52, "c": 7.544}, "sites": [["Gd", "3a", 0, 0, 0], ["Fe", "9d", 0.5499, 0, 0], ["B", "3b", 0, 0, 0.5], ["B", "9e", 0.4474, 0, 0.5], ["O", "9e", 0.5913, 0, 0.5], ["O", "9e", 0.8558, 0, 0.5], ["O", "18f", 0.0254, 0.2125, 0.1824]]}}, "measured": ["Measured at 297 K: a = 9.520 Å and c = 7.544 Å (Klimin et al., Acta Crystallographica B, 2005; COD 2100206). The relaxed volume is 1.5% larger. In the measured cell, the relaxed fractional coordinates put every atom within 0.02 Å of its measured place."], "notes_on_the_results": {"notes": ["Relaxed GdFe₃(BO₃)₄: space group R32, 20 atoms in the primitive cell, 10.01 Å³ per atom, 4.64 g/cm³", "Neighbours: Gd has 6 O at 2.37 Å [distorted GdO₆ trigonal prism; 6 more O at 3.16 Å]. Fe has 6 O (2 at 1.97, 2 at 2.03 and 2 at 2.04 Å) [FeO₆ octahedron, angles 77 to 101°]. B1 and B2 have 3 O at 1.37 to 1.38 Å. O1 and O2 have 1 B at 1.37 to 1.38 Å and 2 Fe at 2.03 to 2.04 Å. O3 has 1 B at 1.37 Å, 1 Fe at 1.97 Å (B–O–Fe 132°) and 1 Gd at 2.37 Å. The shortest Fe–Fe distance is 3.19 Å and Gd–Fe 3.77 Å.", "Formation energy: −2.405 eV per atom, from ferromagnetic hcp Gd (space group P6_3/mmc), ferromagnetic bcc Fe (space group Im-3m), α-rhombohedral B (space group R-3m) and O₂ molecules.", "Magnetism: antiferromagnetic, with no net moment. Fe spins are opposed in all of the Fe–Fe pairs at 3.19 Å and in all at 4.38 Å. Gd spins are opposed in all of the Gd–Gd pairs at 6.07 Å and in none at 7.49 Å. The moments within atomic spheres, whose radii are about 0.4 of each atom's shortest bond and so grow with it, are Gd ±6.90, Fe ±3.95, O3 ±0.07 μB.", "This is the lowest state found from ten collinear starts. On the structure relaxed from parallel spins, rougher runs with fewer k-points give the states these energies in meV per Gd or Fe atom, by the share of pairs that are opposed: this order (all of Fe–Fe at 3.18 Å, all at 4.39 Å and none of Fe–Gd at 3.77 Å), −27; all of Fe–Fe at 3.18 Å, all at 4.39 Å and all of Fe–Gd at 3.77 Å, −26; all of Fe–Fe at 3.18 Å, 1/3 at 4.39 Å and 2/3 of Fe–Gd at 3.77 Å, −23; parallel, 0; Fe opposed to Gd (none of Fe–Fe at 3.18 Å, none at 4.39 Å and all of Fe–Gd at 3.77 Å), +1.1. With each relaxed and with the full k-points, this state lies 27 meV per Gd or Fe atom below parallel spins. The list leaves out further states, from −22 up.", "Band gap (r²SCAN): 1.93 eV, indirect. The least direct gap is 1.96 eV. That is in the zone of the magnetic cell, which is twice as large as the crystal's primitive cell and folds its bands."]}, "run_times": {"this_calculation": ["VASP, r²SCAN single point, 9 runs (spin-polarised, light settings): from 5.4 min (20 atoms, 3×3×3 k-mesh) to 26 min (40 atoms, 16 k-points) on 4 vCPUs, summing to 2.0 h.", "VASP, r²SCAN single point, 6 runs (spin-polarised): from 9.8 min (40 atoms, 16 k-points, light settings) to 33 min (40 atoms, 50 k-points) on 16 vCPUs, summing to 1.9 h.", "The learned potential PET-OMat, finite-difference Hessian to precondition DFT's relaxation, 2 runs: 10 s (20 atoms) and 11 s (40 atoms) on 4 vCPUs (AMD EPYC).", "VASP, r²SCAN relaxation, 2 runs (3×3×3 k-mesh, spin-polarised, 2 steps): 8.2 min (20 atoms) and 26 min (40 atoms) on 16 vCPUs.", "VASP, r²SCAN single point with band energies (40 atoms, 50 k-points, bands at 69 k-points, spin-polarised): 3.1 h on 16 vCPUs (AMD EPYC).", "Together these used 95 vCPU-hours."]}}